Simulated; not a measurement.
{"material": "amorphous SiO₂/largely crystalline HfO₂ with an oxide layer of Al", "family": "dipole layers between amorphous silica and largely crystalline hafnia", "design": {"dopant": "Al", "codopant": null, "share": 50}, "added_cations_1e14_per_cm2": {"Al": 7.26}, "method": "Learned potentials made this structure. NEP89 quenched the two films, and PET-MAD relaxed them, and then, with every mass set to 25 u, melted the middle of the stack at 5000 K, held it at 3200 K for 4.5 ps, cooled it to 1400 K in 9 ps and then to 100 K, and relaxed it. r²SCAN at 500 eV (PAW, Γ point, dipole correction) then relaxed it for up to 12 steps, towards 0.12 eV/Å. Atoms tagged 0 stayed where the potentials put them, and those tagged 2 moved as one body. The undoped stacks' and crystalline oxides' values were calculated beforehand in the DFT code, with the same PAW files. A threshold shift is the vacuum step of a blank, which is the same stack with a layer of HfO₂, less this stack's.", "check_against_measurements": "This method missed its check: for six elements, differences between mean shifts were 0.32 V off, where 0.25 was allowed and predicting no change gives 0.44. That supports a large change's direction, and not its size. The other quantities are unchecked. Measured with Al alone, in other stacks: +40 mV for each 10¹⁴/cm² (Suarez-Segovia et al., IEEE Electron Device Letters), and +0.12 V for 0.56 nm of its oxide (Zheng et al., IEEE Transactions on Electron Devices, 2022).", "limits": "There is no silicon channel, gate metal or fixed charge, and the layer was put at the interface by hand. The potentials have no explicit long-range electrostatics. PET-MAD's energies favour large dipoles more than r²SCAN's do, so it probably exaggerates differences between layers. The slab's free faces can set its gap. The melt's height is fixed by an assumed volume for each oxide, which the added thickness mostly repeats.", "note": "This is one small glass. Its step scatters from glass to glass by 0.6 to 1.2 V, depending on the layer, so only the mean of many is a prediction. A state's shares are as the DFT code divides it among the atoms, and another division would give other shares.", "zero_of_the_shifts": "The blank only adds HfO₂ to HfO₂, which should shift nothing, yet its vacuum step lies 0.26 ± 0.05 V from that of the stack with no layer, for an unknown cause. So the zero of these shifts is unsure by about that much, and those from the blank were mostly more negative than the measured ones.", "threshold_shift_of_all_cells_V": {"mean": 0.183, "standard_error": 0.08, "cells": 128, "mean_from_the_stack_with_no_layer": 0.448}, "r2SCAN": {"vacuum_step_hafnia_less_silica_eV": -0.07, "slab_gap_eV": 3.546, "highest_filled_state_shares": {"Si": 0.0, "O": 0.94, "Hf": 0.06, "Al": 0.0}, "lowest_empty_state_shares": {"Si": 0.41, "O": 0.58, "Hf": 0.0, "Al": 0.01}, "threshold_shift_V": -0.782, "largest_force_left_eV_per_angstrom": 0.058, "dopants": {"Al": {"effective_coordination_number": 4.34, "oxygen_bond_angstrom": 1.797, "share_of_its_oxygens_on_Si": 0.33, "share_of_its_oxygens_on_Hf": 0.58}}, "Si_O_Si_bridges": 41, "oxygens_on_one_Si": 13, "O_O_bonds": 0}, "structure_from_the_learned_potentials": {"cell_angstrom": [10.5, 10.5, 29.0], "elements": "Si O Si O O O O O O Si O O O O Si Si O Si O Si O O O O Si O Si Si O O Si O O Si Si Si O O O Si O Si O O O Si Si Si Si O O O O O O O O O O O Si Si O O Si O O Si O O O O O O O Hf Hf O O Hf O O O Hf O O Hf O Hf O O Hf O Hf O O Hf Hf O O Hf O O Hf O O O O Hf Hf Hf O O O O O Hf O Hf O O O O O O O O Hf Hf O O O Hf Hf Hf O O O O O O Hf Hf O O O Al Al Al O O Al O Al O Al O O Al O O O Al O", "tags": "00010100001101010001111001111001111101100101001000011001000111011110001111212111112121212121211111221211212122221112212222211211122122121222122211111111111111111111", "positions_angstrom": [[9.522, 5.212, 6.639], [1.116, 10.161, 7.85], [8.882, 2.516, 6.632], [10.455, 8.279, 12.698], [2.77, 6.05, 5.807], [8.226, 2.623, 13.078], [8.828, 3.955, 5.855], [6.67, 3.954, 9.205], [2.35, 8.626, 5.925], [1.227, 9.735, 6.26], [0.154, 6.85, 14.963], [4.002, 3.66, 15.593], [7.623, 1.512, 6.365], [4.278, 8.408, 10.15], [9.323, 7.994, 6.579], [3.256, 4.442, 9.405], [2.025, 3.406, 5.544], [4.542, 7.228, 9.09], [2.175, 1.933, 7.595], [3.531, 9.764, 10.72], [8.541, 1.201, 10.781], [0.612, 1.813, 9.578], [2.383, 9.45, 11.76], [5.944, 7.46, 8.271], [6.15, 8.318, 6.891], [2.924, 2.951, 13.33], [1.031, 5.468, 15.047], [0.098, 8.394, 9.374], [2.89, 0.257, 9.576], [8.635, 5.38, 8.007], [1.447, 2.0, 6.138], [7.158, 9.448, 10.565], [6.274, 2.346, 11.137], [7.534, 1.735, 11.972], [1.284, 2.935, 13.379], [0.446, 3.26, 10.393], [1.71, 0.561, 5.417], [4.206, 3.159, 9.735], [6.087, 8.446, 12.731], [3.375, 7.465, 6.375], [9.518, 6.581, 5.797], [4.091, 2.484, 14.394], [7.717, 8.217, 6.471], [4.173, 5.777, 9.762], [3.365, 7.484, 8.0], [2.111, 4.739, 6.52], [9.836, 8.017, 14.114], [8.258, 4.146, 8.982], [6.875, 0.624, 7.532], [3.033, 4.495, 7.816], [9.944, 7.774, 8.085], [3.881, 0.928, 14.577], [0.621, 2.792, 11.919], [5.924, 9.937, 6.984], [8.842, 2.826, 8.23], [9.802, 9.553, 10.074], [4.935, 7.755, 5.92], [0.576, 4.932, 7.019], [10.242, 9.147, 5.891], [1.108, 7.587, 10.22], [8.369, 10.329, 9.964], [5.744, 2.686, 9.662], [5.98, 1.523, 8.524], [8.318, 7.392, 14.286], [6.199, 9.778, 11.855], [9.483, 4.057, 10.169], [6.985, 0.389, 12.722], [1.67, 0.915, 8.747], [10.326, 1.927, 6.26], [8.086, 10.448, 8.377], [1.766, 4.217, 10.048], [4.809, 10.475, 11.413], [7.328, 4.234, 15.435], [7.737, 0.892, 15.429], [1.414, 4.697, 23.578], [1.822, 10.303, 18.11], [8.419, 6.142, 22.048], [2.772, 3.91, 17.871], [7.673, 6.216, 17.139], [9.924, 7.566, 19.491], [3.298, 1.284, 18.027], [1.447, 0.951, 19.903], [6.662, 2.307, 21.572], [10.36, 2.132, 19.459], [1.408, 2.254, 23.516], [5.224, 5.995, 14.294], [3.163, 3.55, 23.155], [1.294, 6.319, 19.963], [6.664, 3.557, 23.159], [1.438, 3.513, 19.857], [4.917, 9.948, 23.575], [3.323, 2.716, 19.453], [10.161, 7.549, 21.557], [3.069, 7.526, 19.392], [7.412, 3.772, 18.264], [1.214, 8.671, 19.102], [9.989, 0.941, 15.647], [6.681, 2.237, 19.425], [6.667, 10.276, 21.762], [8.42, 9.954, 23.573], [8.846, 4.447, 16.872], [3.167, 5.021, 21.763], [5.161, 3.727, 19.402], [8.832, 7.808, 16.687], [10.164, 10.276, 21.751], [7.05, 8.753, 16.121], [3.162, 2.3, 21.567], [8.313, 6.301, 19.885], [4.917, 0.891, 22.053], [10.167, 8.803, 23.141], [1.415, 0.888, 22.04], [10.156, 2.303, 21.561], [4.917, 1.151, 19.927], [5.237, 5.361, 16.953], [0.498, 4.712, 16.367], [8.415, 2.261, 23.524], [4.917, 6.139, 22.052], [4.235, 8.349, 14.751], [3.169, 8.802, 23.145], [6.677, 7.555, 21.566], [3.171, 7.548, 21.562], [3.169, 10.272, 21.754], [4.911, 4.7, 23.583], [2.726, 6.376, 17.811], [3.718, 9.305, 18.781], [1.417, 7.506, 23.51], [8.948, 8.839, 18.293], [1.14, 4.976, 18.427], [6.301, 7.721, 14.495], [8.427, 7.511, 23.523], [6.666, 5.027, 21.769], [9.775, 9.252, 15.238], [8.415, 0.895, 22.046], [1.416, 6.134, 22.044], [6.328, 5.496, 18.704], [4.91, 2.257, 23.529], [9.922, 3.789, 18.451], [4.922, 7.507, 23.521], [8.416, 4.705, 23.58], [10.166, 5.021, 21.759], [4.871, 6.476, 19.758], [6.672, 8.804, 23.151], [10.163, 3.551, 23.151], [1.418, 9.948, 23.566], [5.7, 2.866, 14.175], [9.19, 2.76, 15.797], [6.676, 10.461, 16.462], [3.498, 5.058, 16.771], [4.726, 0.207, 18.31], [6.497, 0.764, 18.049], [2.62, 5.84, 15.306], [1.529, 7.96, 11.96], [0.123, 0.989, 17.57], [3.65, 9.933, 15.427], [0.821, 4.442, 13.838], [3.558, 6.812, 14.125], [10.141, 6.517, 17.786], [8.499, 1.43, 19.9], [5.608, 4.498, 15.275], [2.098, 9.839, 16.226], [0.732, 1.733, 14.346], [2.499, 6.846, 12.812], [7.574, 2.594, 14.706], [4.948, 10.186, 16.584]]}, "structure_after_r2SCAN": {"cell_angstrom": [10.5, 10.5, 29.0], "elements": "Si O Si O O O O O O Si O O O O Si Si O Si O Si O O O O Si O Si Si O O Si O O Si Si Si O O O Si O Si O O O Si Si Si Si O O O O O O O O O O O Si Si O O Si O O Si O O O O O O O Hf Hf O O Hf O O O Hf O O Hf O Hf O O Hf O Hf O O Hf Hf O O Hf O O Hf O O O O Hf Hf Hf O O O O O Hf O Hf O O O O O O O O Hf Hf O O O Hf Hf Hf O O O O O O Hf Hf O O O Al Al Al O O Al O Al O Al O O Al O O O Al O", "tags": "00010100001101010001111001111001111101100101001000011001000111011110001111212111112121212121211111221211212122221112212222211211122122121222122211111111111111111111", "positions_angstrom": [[9.522, 5.212, 6.639], [1.116, 10.161, 7.85], [8.882, 2.516, 6.632], [10.347, 8.315, 12.794], [2.77, 6.05, 5.807], [8.071, 2.614, 13.165], [8.828, 3.955, 5.855], [6.67, 3.954, 9.205], [2.35, 8.626, 5.925], [1.227, 9.735, 6.26], [-0.073, 6.865, 15.056], [3.789, 3.653, 15.688], [7.623, 1.512, 6.365], [4.254, 8.404, 10.148], [9.323, 7.994, 6.579], [3.25, 4.438, 9.407], [2.025, 3.406, 5.544], [4.542, 7.228, 9.09], [2.175, 1.933, 7.595], [3.486, 9.747, 10.726], [8.49, 1.198, 10.82], [0.623, 1.818, 9.594], [2.306, 9.432, 11.727], [5.944, 7.46, 8.271], [6.15, 8.318, 6.891], [2.729, 2.98, 13.416], [0.808, 5.48, 15.137], [0.016, 8.348, 9.432], [2.885, 0.248, 9.57], [8.635, 5.38, 8.007], [1.447, 2.0, 6.138], [7.104, 9.444, 10.569], [6.235, 2.339, 11.144], [7.464, 1.718, 12.016], [1.093, 2.975, 13.449], [0.434, 3.266, 10.408], [1.71, 0.561, 5.417], [4.201, 3.155, 9.716], [5.955, 8.431, 12.742], [3.375, 7.465, 6.375], [9.518, 6.581, 5.797], [3.888, 2.494, 14.478], [7.717, 8.217, 6.471], [4.172, 5.773, 9.75], [3.365, 7.484, 8.0], [2.111, 4.739, 6.52], [9.657, 8.057, 14.186], [8.258, 4.146, 8.982], [6.875, 0.624, 7.532], [3.033, 4.495, 7.816], [9.944, 7.774, 8.085], [3.668, 0.934, 14.648], [0.52, 2.833, 11.945], [5.924, 9.937, 6.984], [8.842, 2.826, 8.23], [9.745, 9.539, 10.095], [4.935, 7.755, 5.92], [0.576, 4.932, 7.019], [10.242, 9.147, 5.891], [0.993, 7.533, 10.302], [8.32, 10.333, 9.984], [5.738, 2.687, 9.661], [5.98, 1.523, 8.524], [8.129, 7.448, 14.3], [6.133, 9.752, 11.864], [9.479, 4.072, 10.158], [6.93, 0.354, 12.733], [1.67, 0.915, 8.747], [10.326, 1.927, 6.26], [8.086, 10.448, 8.377], [1.766, 4.209, 10.061], [4.754, 10.47, 11.421], [7.09, 4.244, 15.523], [7.484, 0.922, 15.514], [1.109, 4.692, 23.662], [1.554, 10.285, 18.176], [8.114, 6.136, 22.132], [2.523, 3.884, 17.954], [7.392, 6.254, 17.172], [9.65, 7.527, 19.569], [3.027, 1.261, 18.105], [1.148, 0.912, 19.977], [6.357, 2.301, 21.656], [10.071, 2.102, 19.538], [1.102, 2.248, 23.6], [5.024, 6.01, 14.385], [2.858, 3.544, 23.238], [0.989, 6.299, 20.039], [6.359, 3.551, 23.243], [1.159, 3.477, 19.933], [4.612, 9.942, 23.659], [3.05, 2.695, 19.536], [9.856, 7.544, 21.641], [2.778, 7.516, 19.479], [7.143, 3.798, 18.368], [0.939, 8.643, 19.151], [9.754, 0.988, 15.711], [6.398, 2.243, 19.515], [6.362, 10.271, 21.846], [8.115, 9.948, 23.657], [8.581, 4.477, 16.988], [2.862, 5.015, 21.847], [4.881, 3.725, 19.5], [8.598, 7.805, 16.749], [9.858, 10.27, 21.835], [6.828, 8.786, 16.149], [2.857, 2.294, 21.651], [8.002, 6.297, 19.947], [4.612, 0.885, 22.137], [9.862, 8.797, 23.225], [1.11, 0.882, 22.124], [9.851, 2.298, 21.645], [4.635, 1.139, 20.004], [4.98, 5.369, 17.049], [0.283, 4.704, 16.44], [8.11, 2.256, 23.608], [4.612, 6.133, 22.135], [4.048, 8.38, 14.787], [2.863, 8.796, 23.229], [6.372, 7.549, 21.65], [2.866, 7.542, 21.646], [2.864, 10.267, 21.838], [4.606, 4.694, 23.667], [2.449, 6.347, 17.907], [3.449, 9.287, 18.869], [1.111, 7.5, 23.594], [8.706, 8.816, 18.358], [0.879, 4.937, 18.516], [6.111, 7.737, 14.539], [8.122, 7.505, 23.607], [6.361, 5.021, 21.853], [9.569, 9.29, 15.302], [8.11, 0.889, 22.13], [1.111, 6.128, 22.128], [6.055, 5.513, 18.814], [4.605, 2.251, 23.612], [9.661, 3.752, 18.521], [4.617, 7.501, 23.605], [8.111, 4.699, 23.664], [9.861, 5.015, 21.843], [4.572, 6.46, 19.845], [6.367, 8.798, 23.235], [9.857, 3.545, 23.234], [1.113, 9.942, 23.649], [5.49, 2.874, 14.244], [8.955, 2.791, 15.886], [6.421, 10.479, 16.54], [3.247, 5.051, 16.876], [4.459, 0.193, 18.398], [6.227, 0.782, 18.124], [2.401, 5.854, 15.39], [1.409, 7.985, 12.034], [-0.135, 0.978, 17.624], [3.424, 9.938, 15.5], [0.612, 4.48, 13.898], [3.368, 6.82, 14.224], [9.835, 6.457, 17.86], [8.204, 1.427, 19.98], [5.38, 4.521, 15.384], [1.87, 9.828, 16.288], [0.506, 1.783, 14.4], [2.356, 6.857, 12.878], [7.352, 2.621, 14.781], [4.7, 10.169, 16.678]]}, "run_times": ["melt and quench of 2 cells with the learned potential PET-MAD, 64 runs (164 atoms): 2,243 to 5,578 s each on 4 vCPUs (AMD EPYC, Intel Xeon).", "r²SCAN relaxation, 128 runs (164 atoms): 92 to 671 s each on 16 vCPUs (AMD EPYC, Intel Xeon).", "HSE06 single point, 4 runs (164 atoms): 344 to 856 s each on 16 vCPUs (AMD EPYC, Intel Xeon)."]}